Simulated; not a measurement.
{"formula": "Ga5As3S3", "space_group": "Pmm2", "property": "point defect", "of": {"defect": "Mg on Ga's site", "site": ["Ga", "2g", 0, 0.3454, 0.0274]}, "method": {"name": "DD-RSH-CAM supercell at one k-point, with the atoms held where r²SCAN left them after a search in PBEsol, and corrected for its size", "program": "VASP 6.6.1, with our DFT code for the band gap and the permittivities, and pydefect 0.10.1 for the correction", "known_error": "Four deep acceptors' levels were 0.4 to 1.2 eV deeper than measured."}, "notes": ["Charges from +1 to −1 were calculated, in a supercell of 55 atoms whose images lie 9.6 Å apart. There, at one mean-value k-point, away from Γ, VASP relaxed twelve defect structures with PBEsol, and then, with r²SCAN, the best at each charge that the defect held. A relaxation stops, often at its first step in the second functional, once it is predicted to gain under 4 meV more in the first or 8 meV in the second, and that gain is counted. One that runs out of steps may have up to 50 meV left. The size correction (after Kumagai and Oba) uses a static permittivity of 10.2 to 12.7 by axis. Of three sites it is on the one that is lowest at a charge of −1, by 0.53 and 0.88 eV in PBEsol. Its other charges were started only there, and on another site its levels may differ.", "Only the nearest neighbours are listed, so longer bonds may be left out.", "The remaining notes are on the crystal's structure and ground state.", "The gap in r²SCAN is typically 20 to 30% too narrow, by our tests."], "structure": {"cell": {"a": 3.884, "b": 11.606, "c": 5.577}, "sites": [["Ga", "1a", 0, 0, 0], ["Ga", "2g", 0, 0.3454, 0.0274], ["Ga", "2h", 0.5, 0.1748, 0.5042], ["As", "1c", 0.5, 0, 0.2597], ["As", "2g", 0, 0.1767, 0.7627], ["S", "1b", 0, 0.5, 0.7964], ["S", "2h", 0.5, 0.3401, 0.2738]], "relaxed_in": "r²SCAN", "starting_structure": "a calculated one, made by putting other elements into a structure from the Materials Project or the Crystallography Open Database and relaxing it with the learned potential PET-OMat"}, "values": {"host_band_gap_eV": 1.98, "stable_charges": [0, -1], "further_charges_may_be_stable": true, "transition_levels": [{"charges": "0/-1", "above_valence_band_eV": 0.4, "below_conduction_band_eV": 1.58}]}, "ground_state": {"method": "r²SCAN", "program": "our DFT code", "energy_above_hull_meV_per_atom": 20, "magnetic_order": "none"}, "notes_on_the_results": {"notes": ["VASP then ran DD-RSH-CAM on three of the defect's structures and on the perfect cell, with the atoms held. Those are the states that were stable in r²SCAN or might become so, and the hybrid hasn't tested any other charge. The valence-band top is the perfect cell's highest level, moved by r²SCAN's step from its k-point to the true top, and the gap of 2.0 eV is DD-RSH-CAM's by our DFT code. DD-RSH-CAM's share of exact exchange falls from 100% at short range to 13% at long range, which is the inverse of the crystal's electronic permittivity, and is half way between at 0.4 Å.", "As the Fermi level rises through the gap, the defect's charge goes from 0 to −1. (0/−1) lies 0.40 eV above the valence-band top and 1.58 eV below the conduction-band bottom. No positive state was found to be stable in the gap (but no starting structure put a second hole into the first one's distortion).", "Counting from the valence-band top, the study from r²SCAN's energies, in HSE06's gap of 1.7 eV, has (0/−1) at 0.49 eV. That puts (0/−1) 1.22 eV below HSE06's conduction-band bottom. That study's energy at a charge of 0 isn't plain r²SCAN's, whose self-interaction tends to spread a carrier. The trapped hole's energy is taken from its orbital, as calculated in the same structure without that carrier.", "At a charge of −1, it has 3 S at 2.32 to 2.49 Å and 1 As at 2.61 Å, where Ga had 3 S at 2.21 to 2.38 Å and 1 As at 2.45 Å, and lies 0.3 Å off the site. At a charge of 0, with one unpaired electron and 88% of the atoms' spin on two S, it has 3 S at 2.41 to 2.47 Å and 1 As at 2.61 Å, where Ga had 3 S at 2.21 to 2.38 Å and 1 As at 2.45 Å, and lies 0.3 Å off the site.", "With self-interaction taken out, the study in r²SCAN traps a hole 0.49 eV from the valence-band top, at a charge of 0. Methods can differ by half an eV or more on such a carrier, even on one structure."]}, "run_times": {"this_property": ["Our DFT code, r²SCAN DFPT permittivity and Born charges with their ground state (11 atoms, 100 k-points, further k-points of its own for the field's response): 81 s on 16 vCPUs (AMD EPYC).", "Our DFT code, RPA@r²SCAN dielectric matrix at one q-point with its ground state (11 atoms, 4 k-points, 1,049 empty bands, 150 eV screening cutoff): 67 s on 16 vCPUs (Intel Xeon).", "Our DFT code, DD-RSH-CAM single point (11 atoms, 64 k-points): 83 s on 16 vCPUs (AMD EPYC).", "Our DFT code, DD-RSH-CAM's screened stand-in single point with band energies (11 atoms, 64 k-points, bands at 4 k-points): 2.3 min on 16 vCPUs (AMD EPYC).", "Our DFT code, r²SCAN single point (11 atoms, 32 k-points): 12 s on 4 vCPUs (Intel Xeon).", "Our DFT code, HSE06 single point with band energies (11 atoms, 64 k-points, bands at 4 k-points): 1.8 min on 16 vCPUs (AMD EPYC).", "Our DFT code, r²SCAN single point with band energies (11 atoms, 72 k-points, bands at 4 k-points): 20 s on 4 vCPUs (Intel Xeon).", "Our DFT code, r²SCAN DFPT Γ-point phonons, permittivity and Born charges with their ground state (11 atoms, 100 k-points, further k-points of its own for the field's response): 2.2 min on 16 vCPUs (Intel Xeon).", "pydefect, finite-size charge corrections, 19 runs: 2 to 5 s each on 4 vCPUs (AMD EPYC), summing to 51 s.", "Its runs, timed or not, include those on the perfect crystal, and the semilocal search for the defect's structures."]}}